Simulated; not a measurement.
{"title": "A matched pair for the selective deposition of HfO₂: HfCl₄, with SiMe₂(NMe₂)₂ as the inhibitor, on Pt(111) and on SiO₂", "precursor": "HfCl₄ [hafnium tetrachloride]", "inhibitor": "SiMe₂(NMe₂)₂ [bis(dimethylamino)dimethylsilane]", "co-reactant": "H₂O [water]", "series": ["Selective deposition: HfCl₄ [hafnium tetrachloride], after SiMe₂(NMe₂)₂ [bis(dimethylamino)dimethylsilane], on two surfaces. The first is each member in turn, and the second is amorphous SiO₂ with 4.1 OH per nm²", "Selective deposition: HfCl₄ [hafnium tetrachloride], after each inhibitor, on two surfaces. The first is bare Pt(111), and the second is amorphous SiO₂ with 4.1 OH per nm²"], "method": "Plane-wave PAW DFT, on periodic slabs. Learned potentials quenched any glass and proposed the poses and paths, and r²SCAN+rVV10 refined the lowest, so it gives the structures, bond lengths and charges. The other functionals' energies are single points on those structures, with hybrids only where the slab has a gap. A lower pose or path may exist, and only a few sorts of first reaction were searched. On a layer those were up to three sorts at what is left of the surface, and one attack on the inhibitor.", "known_errors": "Such calculations failed our test of whether they predict a measured selectivity. A kinetic rule, which we fixed beforehand, turned their energies into a call of growth on one surface, on the other, or with no selectivity. It was right for 22 of 50 published cases (44%), where always saying “no selectivity” is right for 25. Of the 25 selective cases it got 6 and had 3 backwards, and it called 9 of the other 25 selective. Where all the functionals agreed it was right for 19 of 38. On 24 further cases it got 11, as does that same guess. This tests the slabs, the energies and that rule together, and says nothing of any one energy's accuracy. The simpler comparisons of rates that are given here weren't tested themselves, and neither they nor the methods' agreement should be read as a forecast of whether or where a film grows. Each surface is one small, ideal patch, which is taken to stay as it is. A rate is that of the most reactive site that was found, however scarce, so a face with few such sites can seem as reactive as one with many. Steps, grain boundaries, dirt, later reactions, the precursor's decomposition in the gas and the growth of nuclei are left out, so a ratio of first steps' rates isn't a film's selectivity. This method's transition states missed our check against measurements: r²SCAN+rVV10 put 18 of 19, mostly of small molecules on silicon and metals, lower against the gas than experiments do, and was off by 0.38 eV on average (76% of their mean size, or 3.7 decades in a rate at 250 °C), and rev-vdW-DF2 by 0.30 eV (59%). A second check judged r²SCAN+rVV10's mean errors by pass marks that we fixed beforehand. Its measurements are mostly of small molecules, and its desorptions mostly of weakly bound ones, near 200 K. The 55 free-energy barriers to desorption from metals were 22% off, mostly too high, which passes, but is no better than guessing one value for all (rev-vdW-DF2 was 30% off, mostly too low, and misses). Without Au and Ag r²SCAN+rVV10's error is 32%, which would miss. The 31 on bare oxides and graphite were 18% off, which passes (rev-vdW-DF2 was 29% off, and misses). The 20 prefactors of desorption were 1.5 decades off, mostly too high, which only just passes, but is no better than guessing one value for all. The 16 free-energy barriers to a first reaction on metals were 26% off, mostly too low, which misses (rev-vdW-DF2 was 26% off, mostly too low, and misses). The 14 free-energy barriers to a layer's decomposition on metals were 51% off, mostly too high, which misses, and is no better than guessing one value for all (rev-vdW-DF2 was 50% off, and misses). The worst was four times too high, in a perfect layer that left its fragments no free site, and 3 more layers gave no value. The 10 chances that a precursor reacts at a collision were 4.2 decades off, too high in 8, which misses, and is no better than guessing one value for all (rev-vdW-DF2 was 4.0 decades off, too high in 8, and misses). About half of those references are our estimates from the dose that saturates a face, whereas the calculation is for its best site. The 12 chances that H₂ or CH₄ reacts at a collision with a metal were 1.6 decades off, too high in 12, which passes (rev-vdW-DF2 was 1.0 decades off, too high in 10, and passes). The 43 full layers' densities were 27% off, which misses. On metals the outcome was right for 42 of 43 molecules that react on heating, and 18 of 27 that leave whole, which misses. Another 5 of its slowest cases hadn't ended. No rate was checked for a precursor of Mo, Ru or Hf, on a native oxide, or for any precursor on a layer. The SiO₂ slab isn't in its lowest form. The values here count from the slab as it was prepared, unless they say otherwise.", "definitions": "Energies are electronic ones, in eV, with no zero-point term. A binding energy, a top and a reaction energy count from the surface and the molecule apart, and are negative where they lie lower. A reaction's top is its highest saddle, or what stands in for one, and its products may lie higher still. Its barrier is that top above the whole molecule's bound state, as it's given. No barrier was searched between that state and the gas or a path's start, so the desorption barrier is taken as the binding's size. A reaction's values are those of the site where its path was followed, and its product may lie lower at another. A table of the fastest reaction's rates takes each method's own fastest at each temperature. But on a layer each reaction's way in from the gas was followed too, and gives the top where it's the harder step. A layer's loss counts from the intact layer, with any co-reactant apart. It's that of one of the better-held molecules, so a weaker one may go sooner, and the last ones later. A method that has no value for it is given r²SCAN+rVV10's in the fates. Those and the uptakes are a freshly dosed layer's, before any co-reactant. A star marks what is bound to the surface, and ·H a molecule or ligand that has taken up a hydrogen.", "rates": {"about": "Rates are by transition-state theory, from each named method's energies on r²SCAN+rVV10's structures, with a value for each temperature. The spread is the range of the methods' logarithms. rev-vdW-DF2 and optB88-vdW are close kin, so their agreement shows little. Gases are ideal, with their translation, rigid rotation, symmetry number and spin. Calculated vibrations are r²SCAN+rVV10's harmonic ones, of the whole molecule and of the surface's light atoms that it engages. A small imaginary one counts as real, and any under 50 cm⁻¹ is raised to that. Vibrations from the clean face are r²SCAN+rVV10's harmonic ones for the same sort of state without the inhibitor, so they leave out any entropy that crowding takes. Estimated vibrations come from a rule of ours, which turns a gas's rigid motions into soft vibrations and is fitted to calculated ones, so their prefactors are only typical ones. On 919 calculated states, most of them outside that fit, it misses the free energy's thermal part by 12% on average (about 13-fold in a rate at 280 °C), and by far more with bulky ligands, so it's shifted to match a like calculated state where there is one. Every site is taken to cover 0.2 nm², to match the calculated one, to ignore its neighbours and to trap each molecule that strikes it while it's empty. Desorption follows from that by detailed balance. “At once” marks a constant over kT/h, about 10¹³ s⁻¹, where this theory fails and no spread is given. A reaction's rate is how fast an unreacted site is converted for good, if that were its only reaction. A product can fall back until its by-product leaves, or until a further step uses it up, which is assumed to take a second. Only the time that a site spends unreacted is counted, so a rate can exceed that step's. A layer's group that leaves as a molecule counts as lost only once it's in the gas. An H atom that splits off an arriving molecule on a metal is assumed not to return. The rate includes the wait for a molecule, so it can't exceed the collisions, and methods that all reach that limit may still differ on the barrier. Tunnelling, other conformers and a weakly bound molecule's free gliding are left out, so the spread isn't the whole error. These are single steps on an ideal face, and not rates of growth.", "celsius": [150, 250, 350], "pressures_Pa": {"precursor": 10, "inhibitor": 100, "co-reactant": 100}}, "surfaces": {"Pt(111)": {"is": "bare Pt(111)", "work_function_eV": {"r²SCAN+rVV10": 5.82}}, "SiO₂": {"is": "amorphous SiO₂ with 4.1 OH per nm²", "note": "This is one patch of 1.5 nm² of one glass, whose sites differ from each other and from other patches'. It has strained small rings, and hollows about 5 Å deep.", "slab's_band_edges_from_the_vacuum_eV": {"r²SCAN+rVV10": {"highest_filled": -8.15, "lowest_empty": -1.93}, "HSE06-D3(BJ)": {"highest_filled": -9.09, "lowest_empty": -1.75}}}}, "precursor_on_the_clean_surfaces": {"Pt(111)": {"cell": "1.07 nm², 64 atoms before the gas, 3×3 k-points and 570 eV", "doubts": ["Some of these results are doubtful; see the notes after them."], "whole_molecule": {"held_by": "4 bonds between its Hf and the face's Pt and 3 bonds between its Cl and the face's Pt", "shortest_distances_Å": {"its Hf to the face's Pt": 2.53, "its Cl to the face's Pt": 2.42}, "its_most_stretched_bond": "Hf–Cl, by 9%", "bader_charge_of_the_bound_molecule_e": 0.16, "binding_energy_eV": {"r²SCAN+rVV10": -2.01, "rev-vdW-DF2": -1.49, "optB88-vdW": -1.52, "spread": "0.52 eV (26%)"}, "vibrations": "calculated", "desorption": {"log10_prefactor_per_second_at_250_C": 17.1, "log10_rate_constant_per_second": {"r²SCAN+rVV10": [-5.6, -1.2, 1.7], "rev-vdW-DF2": [0.6, 3.7, 5.9], "optB88-vdW": [0.3, 3.5, 5.7], "spread": [6.2, 4.9, 4.2]}}}, "fastest_reaction_by_r²SCAN+rVV10_at_250_C": {"equation": "HfCl₄ → HfCl₃* + Cl*", "doubts": ["Some of these results are doubtful; see the notes after them."], "sort": "scission of its Hf–Cl bond", "lengths_at_its_top_Å": {"Hf–Cl, parting": 3.19}, "bader_charge_of_the_gas's_atoms_at_its_end_e": 0.2, "reaction_energy_eV": {"r²SCAN+rVV10": -1.99, "rev-vdW-DF2": -1.45, "optB88-vdW": -1.47, "spread": "0.54 eV (27%)"}, "vibrations": "calculated", "log10_prefactor_per_second_at_250_C": 13.0, "notes_on_the_results": {"doubts": ["By r²SCAN+rVV10 at 250 °C its product mostly falls back, so its rate rests on the assumed further step, and would be higher if that is quicker, as when its parts move apart on the metal or one of them desorbs."]}}, "notes_on_the_results": {"doubts": ["The program warned of the electronic state or energy of the bound molecule (unconfirmed nonmagnetic state)."]}}, "SiO₂": {"cell": "1.45 nm², 101 atoms before the gas, 1×1 k-points and 540 eV", "whole_molecule": {"held_by": "2 bonds between its Hf and the face's O and 2 hydrogen bonds between its Cl and the face's H", "shortest_distances_Å": {"its Hf to the face's O": 2.32, "its Cl to the face's H": 2.36}, "its_most_stretched_bond": "Hf–Cl, by 6%", "bader_charge_of_the_bound_molecule_e": -0.04, "binding_energy_eV": {"r²SCAN+rVV10": -1.32, "rev-vdW-DF2": -1.03, "optB88-vdW": -1.28, "HSE06-D3(BJ)": -1.36, "ωB97M-V": -1.44, "spread": "0.41 eV (31%)"}, "vibrations": "calculated", "desorption": {"log10_prefactor_per_second_at_250_C": 17.4, "log10_rate_constant_per_second": {"r²SCAN+rVV10": [3.0, 5.7, 7.6], "rev-vdW-DF2": [6.4, 8.5, 9.9], "optB88-vdW": [3.5, 6.2, 8.0], "HSE06-D3(BJ)": [2.5, 5.4, 7.3], "ωB97M-V": [1.6, 4.6, 6.7], "spread": [4.8, 3.9, 3.2]}}}, "fastest_reaction_by_r²SCAN+rVV10_at_250_C": {"equation": "O–H* + HfCl₄ → O–HfCl₃* + HCl", "sort": "exchange of its Cl with the face's O–H", "lengths_at_its_top_Å": {"O–H, parting": 1.39, "H–Cl, forming": 1.43, "Hf–O, forming": 2.1}, "reaction_energy_with_the_by_product_in_the_gas_eV": {"r²SCAN+rVV10": -0.56, "rev-vdW-DF2": -0.43, "optB88-vdW": -0.59, "HSE06-D3(BJ)": -0.66, "ωB97M-V": -0.67, "spread": "0.24 eV (43%)"}, "desorption_barrier_of_the_by_product_eV": {"r²SCAN+rVV10": 0.5, "rev-vdW-DF2": 0.4, "optB88-vdW": 0.49, "HSE06-D3(BJ)": 0.43, "ωB97M-V": 0.49, "spread": "0.10 eV (20%)"}, "vibrations": "calculated", "log10_prefactor_per_second_at_250_C": 12.5}}}, "inhibitor_on_the_clean_surfaces": {"Pt(111)": {"cell": "1.07 nm², 64 atoms before the gas, 3×3 k-points and 570 eV", "doubts": ["Some of these results are doubtful; see the notes after them."], "whole_molecule": {"held_by": "2 bonds between its N and the face's Pt", "shortest_distances_Å": {"its N to the face's Pt": 2.23}, "its_most_stretched_bond": "Si–N, by 5%", "bader_charge_of_the_bound_molecule_e": 0.39, "binding_energy_eV": {"r²SCAN+rVV10": -2.08, "rev-vdW-DF2": -1.58, "optB88-vdW": -1.67, "spread": "0.50 eV (24%)"}, "vibrations": "calculated", "desorption": {"log10_prefactor_per_second_at_250_C": 20.8, "log10_rate_constant_per_second": {"r²SCAN+rVV10": [-2.9, 1.6, 4.7], "rev-vdW-DF2": [2.9, 6.4, 8.7], "optB88-vdW": [1.9, 5.6, 8.0], "spread": [5.8, 4.8, 4.0]}}}, "fastest_reaction_by_r²SCAN+rVV10_at_250_C": {"equation": "SiMe₂(NMe₂)₂ → C₆H₁₇N₂Si* + H*, by C–H scission", "doubts": ["Some of these results are doubtful; see the notes after them."], "sort": "scission of one of its C–H bonds", "lengths_at_its_top_Å": {"C–H, parting": 1.38}, "bader_charge_of_the_gas's_atoms_at_its_end_e": 0.22, "reaction_energy_eV": {"r²SCAN+rVV10": -2.44, "rev-vdW-DF2": -1.84, "optB88-vdW": -1.82, "spread": "0.62 eV (25%)"}, "vibrations": "calculated", "log10_prefactor_per_second_at_250_C": 12.4, "notes_on_the_results": {"doubts": ["By r²SCAN+rVV10 at 250 °C its H could return within a second, so its rate holds only if that H is carried off."]}}, "other_reactions": [{"equation": "SiMe₂(NMe₂)₂ → SiMe₂(NMe₂)* + NMe₂*", "doubts": ["Some of these results are doubtful; see the notes after them."], "r²SCAN+rVV10": {"reaction_energy_eV": -2.64}, "notes_on_the_results": {"doubts": ["Its reaction energy is that of a lower form of the product, to which no way was calculated."]}}], "notes_on_the_results": {"doubts": ["The program warned of the electronic state or energy of the bound molecule (unconfirmed nonmagnetic state)."]}}, "SiO₂": {"cell": "1.45 nm², 101 atoms before the gas, 1×1 k-points and 540 eV", "whole_molecule": {"held_by": "2 hydrogen bonds between its N and the face's H", "shortest_distances_Å": {"its N to the face's H": 1.6}, "bader_charge_of_the_bound_molecule_e": 0.17, "binding_energy_eV": {"r²SCAN+rVV10": -1.3, "rev-vdW-DF2": -1.23, "optB88-vdW": -1.45, "HSE06-D3(BJ)": -1.28, "ωB97M-V": -1.21, "spread": "0.24 eV (18%)"}, "vibrations": "calculated", "desorption": {"log10_prefactor_per_second_at_250_C": 20.2, "log10_rate_constant_per_second": {"r²SCAN+rVV10": [5.7, 8.5, 10.3], "rev-vdW-DF2": [6.5, 9.1, 10.9], "optB88-vdW": [3.9, 7.0, 9.1], "HSE06-D3(BJ)": [5.9, 8.6, 10.4], "ωB97M-V": [6.7, 9.3, 11.0], "spread": [2.8, 2.3, 1.9]}}}, "fastest_reaction_by_r²SCAN+rVV10_at_250_C": {"equation": "O–H* + SiMe₂(NMe₂)₂ → O–SiMe₂(NMe₂)* + HNMe₂", "sort": "exchange of its NMe₂ with the face's O–H", "lengths_at_its_top_Å": {"O–H, parting": 1.95, "H–N, forming": 1.02, "Si–O, forming": 2.2}, "desorption_barrier_of_the_by_product_eV": {"r²SCAN+rVV10": 0.41, "rev-vdW-DF2": 0.37, "optB88-vdW": 0.54, "HSE06-D3(BJ)": 0.41, "ωB97M-V": 0.45, "spread": "0.17 eV (41%)"}, "vibrations": "calculated", "log10_prefactor_per_second_at_250_C": 11.3}}}, "inhibitor_layers": {"Pt(111)": {"form": "a layer of SiC₆H₁₇N₂ from SiMe₂(NMe₂)₂, held by C–Pt and N–Pt bonds (SiMe₂(NMe₂)₂ → SiC₆H₁₇N₂* + ½ H₂)", "doubts": ["Some of these results are doubtful; see the notes after them."], "molecules_in_the_cell": 2, "molecules_per_nm2": 1.2, "height_Å": 5.2, "bonds_to_the_face": {"C–Pt": {"for_each_molecule": 1.0, "mean_Å": 2.06}, "N–Pt": {"for_each_molecule": 2.0, "mean_Å": 2.22}}, "share_of_the_face_hidden_from_above": 0.64, "widest_opening_from_above_Å": 6.0, "widest_opening_with_one_missing_Å": 7.9, "energy_of_adding_the_first_eV": {"r²SCAN+rVV10": -2.24, "rev-vdW-DF2": -1.73, "optB88-vdW": -1.76, "spread": "0.51 eV (23%)"}, "loss_by_heat": {"equation": "C₆H₁₇N₂Si* → CH₂* + C₅H₁₅N₂Si*", "doubts": ["Only the scission of one of each molecule's Si–C bonds was searched. Its other bonds may part far sooner.", "Some of these results are doubtful; see the notes after them."], "reaction_energy_eV": {"r²SCAN+rVV10": -0.03, "rev-vdW-DF2": 0.03, "optB88-vdW": 0.12, "spread": "0.15 eV"}, "vibrations": "calculated and estimated", "log10_rate_of_crossing_its_top_per_molecule_per_second": {"r²SCAN+rVV10": [-0.9, 1.8, 3.7], "rev-vdW-DF2": [-0.4, 2.3, 4.1], "optB88-vdW": [-1.5, 1.3, 3.3], "spread": [1.1, 1.0, 0.8]}, "notes_on_the_results": {"doubts": ["By r²SCAN+rVV10 at 250 °C its product mostly falls back, so its rate of crossing is an upper limit on its decomposing by this path.", "In C₆H₁₇N₂Si* → CH₂* + C₅H₁₅N₂Si* nothing was followed to the gas. Its products lie where the path ended, which may be far above their lowest places. So the molecule may decompose nearly as fast as it crosses that top."]}}, "loss_by_H₂O": {"equation": "C₆H₁₇N₂Si* + H₂O → SiMe₂(NMe₂)₂ + OH*", "doubts": ["Some of these results are doubtful; see the notes after them."], "reaction_energy_with_the_by_product_in_the_gas_eV": {"r²SCAN+rVV10": 2.09, "rev-vdW-DF2": 1.69, "optB88-vdW": 1.73, "spread": "0.40 eV (19%)"}, "vibrations": "calculated", "log10_rate_per_molecule_per_second": {"r²SCAN+rVV10": [-12.6, -8.5, -6.6], "rev-vdW-DF2": [-12.0, -9.2, -7.3], "optB88-vdW": [-12.2, -9.5, -7.5], "spread": [0.6, 1.0, 0.9]}, "notes_on_the_results": {"doubts": ["The layer is crowded, in that its weakest molecule gains 0.8 eV less than a lone one in r²SCAN+rVV10. Any one molecule's loss can relieve that, so a fast loss may only thin the layer."]}}, "notes_on_the_results": {"doubts": ["The layer that we call full hides 64% of the face, not counting the face's own groups, and has an opening 6.0 Å wide. Molecules in another form might fill that."]}}, "SiO₂": {"form": "a layer of SiC₄H₁₂N from SiMe₂(NMe₂)₂, held by Si–O bonds, in place of some of the face's H (SiMe₂(NMe₂)₂ + H* → SiC₄H₁₂N* + C₂H₇N)", "molecules_in_the_cell": 3, "molecules_per_nm2": 2.1, "height_Å": 3.8, "bonds_to_the_face": {"Si–O": {"for_each_molecule": 1.0, "mean_Å": 1.68}}, "share_of_the_face_hidden_from_above": 0.74, "widest_opening_from_above_Å": 4.0, "widest_opening_with_one_missing_Å": 6.1, "face's_protons_left_in_the_cell": {"O–H": 3}, "energy_of_adding_the_first_eV": {"r²SCAN+rVV10": -1.47, "rev-vdW-DF2": -1.4, "optB88-vdW": -1.56, "HSE06-D3(BJ)": -1.49, "ωB97M-V": -1.41, "spread": "0.16 eV (11%)"}, "loss_by_heat": {"equation": "C₄H₁₂NOSi* + H* → C₄H₁₃NOSi", "doubts": ["Some of these results are doubtful; see the notes after them."], "reaction_energy_with_the_by_product_in_the_gas_eV": {"r²SCAN+rVV10": 2.52, "rev-vdW-DF2": 2.26, "optB88-vdW": 2.59, "HSE06-D3(BJ)": 2.54, "ωB97M-V": 2.56, "spread": "0.33 eV (13%)"}, "vibrations": "calculated", "log10_rate_per_molecule_per_second": {"r²SCAN+rVV10": [-11.2, -6.6, -3.4], "rev-vdW-DF2": [-9.2, -4.9, -2.0], "optB88-vdW": [-10.5, -5.7, -2.6], "HSE06-D3(BJ)": [-10.9, -6.3, -3.2], "ωB97M-V": [-10.9, -6.3, -3.2], "spread": [2.0, 1.7, 1.4]}, "notes_on_the_results": {"doubts": ["Another proposed path, which might be lower, came to nothing in DFT.", "A path with a saddle 0.22 eV lower was passed over, for its poorer product or its other stages.", "The layer is crowded, in that its weakest molecule gains 0.5 eV less than a lone one in r²SCAN+rVV10. Any one molecule's loss can relieve that, so a fast loss may only thin the layer."]}}, "loss_by_H₂O": {"equation": "C₄H₁₂NSi* + H₂O → C₄H₁₃NOSi + H*", "doubts": ["Some of these results are doubtful; see the notes after them."], "reaction_energy_with_the_by_product_in_the_gas_eV": {"r²SCAN+rVV10": 0.35, "rev-vdW-DF2": 0.25, "optB88-vdW": 0.52, "HSE06-D3(BJ)": 0.47, "ωB97M-V": 0.52, "spread": "0.27 eV (77%)"}, "vibrations": "calculated", "log10_rate_per_molecule_per_second": {"r²SCAN+rVV10": [-10.5, -8.3, -6.8], "rev-vdW-DF2": [-10.3, -8.2, -6.7], "optB88-vdW": [-10.3, -8.2, -6.7], "HSE06-D3(BJ)": [-11.8, -9.4, -7.7], "ωB97M-V": [-11.7, -9.3, -7.7], "spread": [1.5, 1.2, 1.0]}, "notes_on_the_results": {"doubts": ["The layer is crowded, in that its weakest molecule gains 0.5 eV less than a lone one in r²SCAN+rVV10. Any one molecule's loss can relieve that, so a fast loss may only thin the layer."]}}}}, "precursor_on_a_full_layer": {"Pt(111)": {"note": "These take the layer as given, though r²SCAN+rVV10 doesn't show it to stay at 250 or 350 °C.", "cell": "1.67 nm², with 152 atoms in the slab and its layer, 2×2 k-points and a cutoff of 570 eV", "not_searched": ["No further reaction was searched, since in the learned potential the precursor reacts freely with the face itself."], "whole_molecule": {"held_by": "bonding of its Hf to the face's Pt and bonding of its Cl to the face's Pt", "shortest_distances_Å": {"its Cl to the face's Pt": 2.48, "its Hf to the face's Pt": 2.68}, "height_of_its_Hf_above_the_undisturbed_layer's_highest_heavy_atom_Å": -2.4, "bader_charge_of_the_bound_molecule_e": -0.15, "binding_energy_eV": {"r²SCAN+rVV10": -2.83, "rev-vdW-DF2": -2.33, "optB88-vdW": -2.49, "spread": "0.50 eV (18%)"}, "vibrations": "estimated", "desorption": {"log10_prefactor_per_second_at_250_C": 17.2, "log10_rate_constant_per_second": {"r²SCAN+rVV10": [-15.8, -9.5, -5.2], "rev-vdW-DF2": [-9.8, -4.7, -1.2], "optB88-vdW": [-11.8, -6.2, -2.5], "spread": [6.0, 4.8, 4.0]}}}, "fastest_reaction_by_r²SCAN+rVV10_at_250_C": {"equation": "HfCl₄ → HfCl₃* + Cl*", "doubts": ["Some of these results are doubtful; see the notes after them."], "sort": "scission of its Hf–Cl bond", "lengths_at_its_top_Å": {"Hf–Cl, parting": 3.46}, "reaction_energy_eV": {"r²SCAN+rVV10": -2.46, "rev-vdW-DF2": -2.0, "optB88-vdW": -2.2, "spread": "0.46 eV (19%)"}, "vibrations": "from the clean face and estimated", "log10_prefactor_per_second_at_250_C": 13.1, "notes_on_the_results": {"doubts": ["By r²SCAN+rVV10 at 250 °C its product mostly falls back, so its rate rests on the assumed further step, and would be higher if that is quicker."]}}}, "SiO₂": {"cell": "1.45 nm², with 152 atoms in the slab and its layer, 1×1 k-points and a cutoff of 540 eV", "whole_molecule": {"held_by": "bonding of its Hf to the face's O, bonding of its Hf to an inhibitor's N and hydrogen bonding of its Cl to the face's H", "shortest_distances_Å": {"its Cl to the face's H": 2.38, "its Hf to an inhibitor's N": 2.51, "its Hf to the face's O": 2.29}, "height_of_its_Hf_above_the_undisturbed_layer's_highest_heavy_atom_Å": -0.4, "bader_charge_of_the_bound_molecule_e": -0.09, "binding_energy_eV": {"r²SCAN+rVV10": -1.1, "rev-vdW-DF2": -0.74, "optB88-vdW": -1.0, "HSE06-D3(BJ)": -1.06, "ωB97M-V": -1.35, "spread": "0.61 eV (55%)"}, "vibrations": "estimated", "desorption": {"log10_prefactor_per_second_at_250_C": 17.4, "log10_rate_constant_per_second": {"r²SCAN+rVV10": [4.7, 7.1, 8.8], "rev-vdW-DF2": [8.9, 10.5, 11.6], "optB88-vdW": [5.8, 8.1, 9.6], "HSE06-D3(BJ)": [5.1, 7.4, 9.0], "ωB97M-V": [1.6, 4.7, 6.7], "spread": [7.3, 5.8, 4.9]}}}}}, "precursor_on_a_layer_with_one_molecule_missing": {"Pt(111)": {"note": "These take the layer as given, though r²SCAN+rVV10 doesn't show it to stay at 250 or 350 °C.", "cell": "1.67 nm², with 126 atoms in the slab and its layer, 2×2 k-points and a cutoff of 570 eV", "not_searched": ["No further reaction was searched, since in the learned potential the precursor reacts freely with the face itself."], "whole_molecule": {"held_by": "bonding of its Hf to the face's Pt and bonding of its Cl to the face's Pt", "shortest_distances_Å": {"its Cl to the face's Pt": 2.41, "its Hf to the face's Pt": 2.7}, "height_of_its_Hf_above_the_undisturbed_layer's_highest_heavy_atom_Å": -2.4, "bader_charge_of_the_bound_molecule_e": -0.01, "binding_energy_eV": {"r²SCAN+rVV10": -2.48, "rev-vdW-DF2": -1.98, "optB88-vdW": -2.08, "spread": "0.50 eV (20%)"}, "vibrations": "estimated", "desorption": {"log10_prefactor_per_second_at_250_C": 17.2, "log10_rate_constant_per_second": {"r²SCAN+rVV10": [-11.6, -6.1, -2.4], "rev-vdW-DF2": [-5.7, -1.3, 1.7], "optB88-vdW": [-6.9, -2.3, 0.8], "spread": [5.9, 4.8, 4.1]}}}, "fastest_reaction_by_r²SCAN+rVV10_at_250_C": {"equation": "HfCl₄ → HfCl₃* + Cl*", "doubts": ["Some of these results are doubtful; see the notes after them."], "sort": "scission of its Hf–Cl bond", "lengths_at_its_top_Å": {"Hf–Cl, parting": 4.07}, "reaction_energy_eV": {"r²SCAN+rVV10": -2.32, "rev-vdW-DF2": -1.77, "optB88-vdW": -1.84, "spread": "0.55 eV (24%)"}, "vibrations": "from the clean face and estimated", "log10_prefactor_per_second_at_250_C": 13.1, "notes_on_the_results": {"doubts": ["By r²SCAN+rVV10 at 250 °C its product mostly falls back, so its rate rests on the assumed further step, and would be higher if that is quicker, as when its parts move apart on the metal or one of them desorbs.", "Its saddle wasn't followed down to the reactants and the products."]}}, "notes_on_the_results": {"doubts": ["The precursor binds less strongly here than on the full layer. That layer's pose was tried here too, less the missing molecule, and did worse than there."]}}, "SiO₂": {"cell": "1.45 nm², with 135 atoms in the slab and its layer, 1×1 k-points and a cutoff of 540 eV", "whole_molecule": {"held_by": "bonding of its Hf to the face's O, bonding of its Hf to an inhibitor's N and hydrogen bonding of its Cl to the face's H", "shortest_distances_Å": {"its Cl to the face's H": 2.46, "its Hf to an inhibitor's N": 2.49, "its Hf to the face's O": 2.26}, "height_of_its_Hf_above_the_undisturbed_layer's_highest_heavy_atom_Å": -0.7, "bader_charge_of_the_bound_molecule_e": -0.1, "binding_energy_eV": {"r²SCAN+rVV10": -1.16, "rev-vdW-DF2": -0.82, "optB88-vdW": -1.07, "HSE06-D3(BJ)": -1.2, "ωB97M-V": -1.4, "spread": "0.58 eV (50%)"}, "vibrations": "estimated", "desorption": {"log10_prefactor_per_second_at_250_C": 18.0, "log10_rate_constant_per_second": {"r²SCAN+rVV10": [4.1, 6.8, 8.5], "rev-vdW-DF2": [8.1, 10.0, 11.3], "optB88-vdW": [5.1, 7.6, 9.2], "HSE06-D3(BJ)": [3.6, 6.4, 8.2], "ωB97M-V": [1.2, 4.4, 6.6], "spread": [6.9, 5.6, 4.7]}}}, "fastest_reaction_by_r²SCAN+rVV10_at_250_C": {"equation": "O–H* + HfCl₄ → O–HfCl₃* + HCl", "doubts": ["Some of these results are doubtful; see the notes after them."], "sort": "exchange of its Cl with the face's O–H", "lengths_at_its_top_Å": {"O–H, parting": 2.2, "H–Cl, forming": 1.32, "Hf–O, forming": 2.01}, "reaction_energy_with_the_by_product_in_the_gas_eV": {"r²SCAN+rVV10": -0.53, "rev-vdW-DF2": -0.35, "optB88-vdW": -0.58, "HSE06-D3(BJ)": -0.57, "ωB97M-V": -0.74, "spread": "0.39 eV (74%)"}, "vibrations": "from the clean face and estimated", "log10_prefactor_per_second_at_250_C": 13.1, "notes_on_the_results": {"doubts": ["Its saddle is so flat that the precursor's and the reacting atoms' vibrations show no unstable mode, so it may be only a shoulder.", "In the learned potential its products didn't keep the equation's bonds while they lay together on the surface, so only their energy apart is given.", "The search met a form of the layer that lies 0.30 eV below the one that it was given, and its energies count from that."]}}, "other_reactions": [{"equation": "O–[C₄H₁₂NSi]* + HfCl₄ → O–HfCl₃* + [C₄H₁₂NSi]Cl, where the inhibitor's group is in square brackets", "r²SCAN+rVV10": {"reaction_energy_with_the_by_product_in_the_gas_eV": 0.0}, "notes_on_the_results": {"doubts": ["The search met a form of the layer that lies 0.30 eV below the one that it was given, and its energies count from that."]}}], "notes_on_the_results": {"doubts": ["The search met a form of the layer that lies 0.30 eV below the one that it was given, and its energies count from that."]}}}, "comparison": {"about": "These are calculated steps on ideal slabs, and no forecast of whether or where a film grows, even where the methods agree. A rule that we built on such steps called 22 of 50 published cases of selective deposition rightly (44%), where always saying “no selectivity” gets 25. What follows comes from the same states as the rates above. The precursor's uptake is how often an empty site gains it for at least a second. Where the bound molecule stays that long, every collision is assumed to count, less any that a calculated saddle before that state turns back. Otherwise it's the collisions times the chance of its likeliest reaction that leaves its central atom there. It has a range where a product can fall back or carry that atom off, or where the whole molecule, if it ignored its neighbours, would fill most sites but leaves within a second, as the further step that uses that state up takes a second or no time. Where r²SCAN+rVV10 has a by-product leave within that second, its calculated exit is the further step, and gives no range. By our own criterion the inhibitor stays where a lone molecule takes the layer's form within 100 s at 100 Pa, and then can't return to the gas within a second. A form that loses an H to a metal, or an acidic one to a bare metallic nitride's N or a metal's adsorbed O (whose hop to the metal is assumed), stays instead unless it's over 0.2 eV uphill in free energy, with that H adsorbed or gone as H₂ at 0.1 Pa, and always where we lack the H's energy. The layer is then taken to be complete, unless heat removes one of its molecules, or takes one over the top of a scission on a metal (other than a β hydrogen's), within a second, which may only thin it, and the precursor then has no rate. Nor has it where a form that wouldn't last crosses such a top, or loses one of two fragments other than H, sooner than it returns to the gas. Otherwise, where no form stays the surface is taken to be clean, though a few molecules may still break there, and where only another form does, whose layer wasn't calculated, the precursor has no rate. A layer is full by our own cut-off on what a further molecule gains, and a missing molecule's site is as it was before the inhibitor came. Further bonds, cross-links and reactions of a molecule's leftover ligands are left out, and only a few sorts of loss were searched. A form that has given off a by-product is assumed not to return, though on a hydroxylated oxide it might, by taking a neighbouring OH's proton.", "the_inhibitor's_fate": {"Pt(111)": {"note": "These leave out a possible way of decomposing, which wasn't searched.", "r²SCAN+rVV10": ["stays", "thins or decomposes", "thins or decomposes"], "rev-vdW-DF2": ["stays", "thins or decomposes", "thins or decomposes"], "optB88-vdW": ["stays", "thins or decomposes", "thins or decomposes"]}, "SiO₂": {"r²SCAN+rVV10": ["stays", "stays", "stays"], "rev-vdW-DF2": ["stays", "stays", "stays"], "optB88-vdW": ["stays", "stays", "stays"], "HSE06-D3(BJ)": ["stays", "stays", "stays"], "ωB97M-V": ["stays", "stays", "stays"]}}, "log10_of_the_precursor's_uptake_on_Pt(111)_over_that_on_SiO₂": {"without the inhibitor": {"r²SCAN+rVV10": [0.0, 0.0, -0.9], "rev-vdW-DF2": [-0.3, "-2.8 to 0.4", "-4.3 to 1.0"], "optB88-vdW": [-0.3, "-3.1 to 0.0", "-5.1 to 0.1"], "spread": [0.3, 3.1, 4.2]}}, "at_250_C": {"the inhibitor": "By r²SCAN+rVV10, on Pt(111) the inhibitor thins or decomposes, and on SiO₂ it stays. On Pt(111) heat breaks up a better-held molecule of the layer in very roughly 10^-2 s (C₆H₁₇N₂Si* → CH₂* + C₅H₁₅N₂Si*, +0.0 eV), though its fragments may rejoin. What that leaves can differ from the calculated gap. On SiO₂ one more molecule would still lower the free energy, by up to 0.5 eV, so a real layer may be denser, and may block better. On SiO₂ each of its molecules keeps a reactive group on its Si, whose further reactions are left out.", "without the inhibitor": "By r²SCAN+rVV10, on Pt(111) the precursor binds by 2.0 eV and stays, and is assumed to be taken up at every collision, which is an upper limit, as any barrier on its way in is left out. On SiO₂ the precursor is taken up by reacting (O–H* + HfCl₄ → O–HfCl₃* + HCl), at about 10^4 s⁻¹. Its calculated uptake is within tenfold on the two by r²SCAN+rVV10, but left undecided between the two by rev-vdW-DF2 and optB88-vdW. It's over 1 s⁻¹ on both by all 3 methods."}}, "run_times": {"about": "Measured hours of all the calculations that this pair draws on, most of which other records share. A card is a GPU.", "programs": ["dft", "dft", "PET-MAD-S 1.6.0", "dft-python", "simple-dftd3 1.7"], "r²SCAN+rVV10": {"core_hours": 1857.1}, "rev-vdW-DF2": {"core_hours": 219.76}, "optB88-vdW": {"core_hours": 219.87}, "HSE06-D3(BJ)": {"core_hours": 19.72, "card_hours": 0.17}, "ωB97M-V": {"core_hours": 30.64, "card_hours": 0.32}, "searches, and other runs": {"core_hours": 576.44, "card_hours": 0.21}}}